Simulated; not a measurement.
{"formula": "C30H28S2", "space_group": "P-1", "property": "orbital make-up of the electronic states", "method": {"name": "r²SCAN+rVV10, with Löwdin's projections of the states", "program": "our DFT code", "known_error": "In our tests on 61 crystals, our DFT code and VASP agreed within 0.05 eV on a centre and 1 point on a share nine times in ten, but another choice of orbitals often changes a share by 10 to 60% of itself, and typically moves a centre by 0.1 eV, or by 0.3 for an early metal's d and 0.7 for a metal's p."}, "notes": ["Our DFT code projects the states on free atoms' orbitals, made orthogonal by Löwdin's method, and our own script averages over energy, so counts and shares are approximate.", "A shell's centre is the mean energy of the middle 80% of its filled states, over all its element's atoms, and its marks are the means around their 10% and 90% points. Its count includes its share of the bonds, so a formally empty shell has one too.", "Energies are from the valence-band top, and states are counted down to −12 eV, or −17 for C 2p and S 3p. A shell may have gaps between its marks, so its centre is a mean and needn't be a level. Weight in a distant band can pull a mark far out, and the centre too.", "The shares of the highest filled and the lowest empty state are means over any states that are degenerate with them. Those within 0.3 eV can differ, since a flatter band nearby can outweigh that state.", "The rest of the states lies in shells that aren't named, such as most elements' outer s, or in no orbital, as between the atoms.", "The remaining notes are on the crystal's structure and ground state.", "In a crystal of molecules, the gap in r²SCAN+rVV10 was typically 35 to 45% narrower than by G₀W₀ in our tests."], "values": {"filled_shells": {"C 2p": {"electrons_per_atom": 3.1, "centre_eV": null, "lower_mark_eV": null, "upper_mark_eV": -1.6}, "H 1s": {"electrons_per_atom": 0.7, "centre_eV": -5.41, "lower_mark_eV": -9.3, "upper_mark_eV": -3.2}, "S 3p": {"electrons_per_atom": 3.9, "centre_eV": -4.18, "lower_mark_eV": -8.6, "upper_mark_eV": -1.0}}, "shares_within_0.3_eV_of_the_valence_band_top_percent": {"C 2p": 82, "S 3p": 16, "the rest": 1}, "shares_within_0.3_eV_of_the_conduction_band_bottom_percent": {"C 2p": 86, "S 3p": 7, "H 1s": 1, "the rest": 6}, "shares_of_the_highest_filled_state_percent": {"C 2p": 89, "S 3p": 9, "the rest": 1}, "shares_of_the_lowest_empty_state_percent": {"C 2p": 82, "S 3p": 13, "H 1s": 1, "the rest": 4}}, "structure": {"cell": {"a": 6.061, "b": 7.58, "c": 12.844, "alpha": 101.76, "beta": 95.16, "gamma": 96.43}, "sites": [["C", "2i", 0.0053, 0.0703, 0.1565], ["C", "2i", 0.0298, 0.6453, 0.724], ["C", "2i", 0.0646, 0.5327, 0.3299], ["C", "2i", 0.092, 0.2475, 0.2063], ["C", "2i", 0.1055, 0.3148, 0.9148], ["C", "2i", 0.1495, 0.6859, 0.3729], ["C", "2i", 0.1618, 0.0208, 0.4136], ["C", "2i", 0.2041, 0.0087, 0.826], ["C", "2i", 0.244, 0.7207, 0.7089], ["C", "2i", 0.2525, 0.8635, 0.4201], ["C", "2i", 0.2935, 0.207, 0.8767], ["C", "2i", 0.3282, 0.8984, 0.7592], ["C", "2i", 0.4089, 0.2978, 0.7959], ["C", "2i", 0.4654, 0.2151, 0.9735], ["C", "2i", 0.4675, 0.9076, 0.4812], ["H", "2i", 0.028, 0.695, 0.1501], ["H", "2i", 0.0006, 0.0301, 0.3734], ["H", "2i", 0.0337, 0.2696, 0.9814], ["H", "2i", 0.1061, 0.991, 0.1045], ["H", "2i", 0.1718, 0.4582, 0.943], ["H", "2i", 0.2569, 0.304, 0.1931], ["H", "2i", 0.2954, 0.2895, 0.7235], ["H", "2i", 0.3418, 0.6396, 0.656], ["H", "2i", 0.3924, 0.1506, 0.0333], ["H", "2i", 0.3916, 0.8526, 0.0503], ["H", "2i", 0.4636, 0.4415, 0.8315], ["H", "2i", 0.4926, 0.9524, 0.7436], ["H", "2i", 0.4432, 0.7631, 0.2271], ["H", "2i", 0.4726, 0.6434, -0.0113], ["S", "2i", 0.3309, 0.2159, 0.4796]], "relaxed_in": "r²SCAN+rVV10", "starting_structure": "a measured one from the Crystallography Open Database"}, "ground_state": {"method": "r²SCAN+rVV10", "program": "our DFT code", "energy_above_hull_meV_per_atom": 185, "magnetic_order": "none"}, "notes_on_the_results": {"notes": ["Part of C 2p lies far down, among the s bands, which pull its lower mark down to −11.7 eV, and can pull its centre too, which comes out at −5.49 eV, so neither is given as a value.", "The remaining notes are on the crystal's structure and ground state.", "Its volume ends 5% smaller than in the measured structure from which it began. The calculation leaves out thermal and zero-point expansion."]}, "run_times": {"this_property": ["Our DFT code, r²SCAN+rVV10 single point with density of states (60 atoms, 60 k-points, 400-point k-mesh for the density of states): 2.6 min on 16 vCPUs (AMD EPYC)."]}}